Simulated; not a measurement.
{"material": "amorphous SiO₂/largely crystalline HfO₂ with an oxide layer of Gd, at 10.9×10¹⁴ cations/cm²", "family": "thinner and thicker dipole layers between amorphous silica and largely crystalline hafnia", "design": {"dopant": "Gd", "codopant": null, "share": 50, "cations": 12}, "added_cations_1e14_per_cm2": {"Gd": 10.88}, "method": "Learned potentials made this structure. NEP89 quenched the two films, and PET-MAD relaxed them, and then, with every mass set to 25 u, melted the middle of the stack at 5000 K, held it at 3200 K for 4.5 ps, cooled it to 1400 K in 9 ps and then to 100 K, and relaxed it. r²SCAN in VASP at 420 eV (PAW, Γ point, dipole correction) then relaxed it for up to 12 steps, towards 0.12 eV/Å. Atoms tagged 0 stayed where the potentials put them, and those tagged 2 moved as one body. A threshold shift is the vacuum step of a blank, which is the same stack with a layer of HfO₂, less this stack's. The learned potential is poor for open 4f shells, so it melted Y in place of Gd, and only the DFT relaxation tells the two apart. There Gd is trivalent, with its 4f electrons held in the core, so their levels are left out of the gap. Our DFT code has no PAW file of Eu, Gd or Yb with 4f in the core, so VASP calculated these cells. The undoped ones are our DFT code's. The blank's layer has as many cations as this one. What HSE06 adds to the blank is taken from a blank with eight. No cell was tested for whether bonds still join the silica to the hafnia.", "check_against_measurements": "At this dose the method failed its check. With La, Al and Y, mean shifts from the blank were 0.37 V off, where predicting no shift gives 0.29, though the three came out in the measured order. From the stack with no layer, which wasn't the check's zero, they were 0.20 V off. The measured values were interpolated or scaled from other doses, and the other elements and quantities are unchecked at this one. Measured with Gd alone, in other stacks: about −0.35 V from a cap of unknown dose, though +0.11 V without the gate's silicon overlayer (Caraveo-Frescas et al., Applied Physics Letters, 2012).", "limits": "There is no silicon channel, gate metal or fixed charge, and the layer was put at the interface by hand. The potentials have no explicit long-range electrostatics. PET-MAD's energies favour large dipoles more than r²SCAN's do, so it probably exaggerates differences between layers. The slab's free faces can set its gap. The melt's height is fixed by an assumed volume for each oxide, which the added thickness mostly repeats.", "note": "This is one small glass. Its step scatters from glass to glass by 0.6 to 1.2 V, depending on the layer, so only the mean of many is a prediction. A state's shares are of its weight inside VASP's PAW spheres, and another division would give other shares.", "zero_of_the_shifts": "The blank only adds HfO₂ to HfO₂, which should shift nothing, yet its vacuum step lies 0.41 ± 0.05 V from that of the stack with no layer, for an unknown cause. So the zero of these shifts is unsure by about that much, and those from the blank were mostly more negative than the measured ones.", "threshold_shift_of_all_cells_V": {"mean": -0.701, "standard_error": 0.078, "cells": 128, "mean_from_the_stack_with_no_layer": -0.291}, "r2SCAN": {"vacuum_step_hafnia_less_silica_eV": -0.058, "slab_gap_eV": 3.872, "highest_filled_state_shares": {"O": 0.95, "Si": 0.0, "Hf": 0.05, "Gd": 0.0}, "lowest_empty_state_shares": {"O": 0.19, "Si": 0.04, "Hf": 0.01, "Gd": 0.75}, "threshold_shift_V": -2.22, "largest_force_left_eV_per_angstrom": 0.574, "dopants": {"Gd": {"effective_coordination_number": 5.39, "oxygen_bond_angstrom": 2.316, "share_of_its_oxygens_on_Si": 0.59, "share_of_its_oxygens_on_Hf": 0.41}}, "Si_O_Si_bridges": 37, "oxygens_on_one_Si": 22, "O_O_bonds": 0}, "structure_from_the_learned_potentials": {"cell_angstrom": [10.5, 10.5, 30.0], "elements": "O O O Si O O Si O O Si Si Si O O Si Si O Si O Si O Si Si Si O O Si O Si O O O Si Si O O Si O O Si O O Si O O O O O O O O O O Si O Si Si O O Si O O O O O O O O Si O O O O Hf Hf O O O O O O O O Hf Hf O O Hf O O O Hf O O O O Hf Hf O O O O Hf O Hf O O O Hf O Hf Hf O O O O O Hf Hf Hf O O O Hf Hf O O Hf O Hf O O O Hf O Hf O O O O Hf O Hf O Gd O O Gd O O O Gd O Gd Gd O O O O O O O Gd O Gd Gd Gd O O Gd Gd O O Gd", "tags": "011011110011110001000010000011011101011110111101000011001110011110001010212112212221211212111111112222111222212212111221122122111222221121122211111111111111111111111111111111", "positions_angstrom": [[9.99, 1.163, 5.518], [6.964, 1.041, 11.061], [4.222, 6.922, 10.652], [6.334, 0.602, 7.307], [10.32, 8.477, 9.496], [6.904, 6.307, 10.004], [5.077, 3.0, 16.09], [10.2, 9.596, 12.171], [8.33, 4.993, 8.01], [7.31, 4.896, 9.274], [0.264, 1.676, 9.388], [3.632, 7.665, 9.343], [8.143, 9.296, 10.65], [0.644, 2.999, 10.237], [10.016, 8.405, 7.898], [2.273, 7.023, 7.128], [2.165, 5.665, 6.23], [5.778, 6.53, 11.171], [5.89, 4.426, 8.594], [10.462, 2.546, 6.307], [2.137, 4.033, 8.299], [7.879, 7.685, 6.084], [3.064, 4.154, 17.726], [8.198, 4.75, 6.393], [9.816, 9.944, 7.397], [5.176, 10.099, 6.755], [4.969, 8.501, 6.977], [7.59, 0.715, 6.289], [3.963, 2.088, 13.657], [6.158, 7.825, 12.052], [8.616, 7.689, 7.522], [5.389, 5.161, 11.953], [0.538, 6.329, 11.79], [9.635, 8.686, 10.951], [2.608, 6.528, 8.653], [7.479, 3.71, 10.313], [9.007, 10.452, 6.072], [0.394, 5.188, 12.945], [3.155, 3.942, 10.723], [7.903, 0.297, 9.993], [5.078, 1.897, 14.892], [3.49, 7.952, 6.533], [5.587, 5.978, 16.005], [9.607, 7.153, 11.594], [9.359, 0.992, 9.867], [8.986, 6.205, 14.521], [8.546, 9.016, 5.321], [6.025, 2.255, 17.154], [6.987, 0.029, 8.672], [0.841, 7.789, 7.177], [8.214, 6.169, 5.55], [1.482, 3.083, 5.946], [2.772, 9.012, 9.446], [10.405, 5.459, 14.538], [6.249, 7.796, 6.239], [5.566, 3.624, 7.195], [1.766, 4.124, 9.887], [2.845, 1.004, 14.022], [1.517, 0.68, 9.676], [2.477, 4.132, 6.714], [10.492, 2.224, 7.889], [3.19, 3.523, 13.739], [3.125, 10.029, 11.73], [4.285, 0.819, 9.892], [4.114, 6.495, 16.258], [5.664, 2.043, 7.508], [4.088, 3.887, 6.567], [4.992, 8.235, 8.566], [2.926, 10.49, 10.162], [6.736, 4.058, 6.146], [1.052, 5.488, 10.482], [9.41, 3.754, 5.963], [3.164, 0.292, 22.666], [8.711, 0.242, 20.579], [1.751, 5.548, 23.15], [9.952, 3.531, 18.927], [10.04, 0.187, 18.858], [8.372, 2.05, 24.63], [8.374, 9.046, 24.631], [2.034, 5.513, 20.913], [0.636, 0.299, 22.865], [5.887, 3.8, 22.866], [0.314, 9.05, 24.677], [6.052, 5.642, 19.346], [9.668, 0.298, 24.258], [2.173, 3.439, 18.905], [2.046, 8.991, 20.992], [1.752, 9.048, 23.151], [4.435, 4.352, 18.572], [8.373, 5.55, 24.633], [0.464, 1.981, 17.068], [8.649, 3.776, 20.571], [7.27, 2.034, 21.025], [4.554, 2.201, 20.531], [7.254, 5.508, 21.03], [1.01, 8.905, 17.097], [2.28, 7.39, 16.367], [6.129, 1.937, 19.273], [8.415, 7.293, 22.673], [3.122, 9.046, 24.624], [8.416, 0.294, 22.674], [0.314, 2.049, 24.678], [0.858, 9.012, 19.274], [2.068, 0.284, 19.096], [3.421, 7.3, 20.512], [5.888, 0.301, 22.865], [3.162, 3.796, 22.667], [0.634, 3.798, 22.862], [4.415, 7.298, 24.252], [9.725, 5.538, 20.643], [7.004, 9.05, 23.158], [1.75, 2.05, 23.15], [7.415, 0.404, 19.024], [5.562, 2.049, 24.679], [4.586, 5.51, 20.822], [7.4, 7.263, 19.134], [9.878, 9.059, 20.83], [4.415, 0.298, 24.251], [9.668, 3.798, 24.256], [0.733, 1.899, 19.299], [9.818, 1.952, 20.798], [0.637, 7.298, 22.864], [5.889, 7.3, 22.867], [3.342, 3.891, 20.632], [4.415, 3.798, 24.251], [5.562, 5.548, 24.679], [3.462, 3.073, 16.54], [6.05, 9.045, 19.248], [4.89, 7.323, 19.048], [7.002, 2.05, 23.157], [3.12, 2.047, 24.621], [3.122, 5.55, 24.622], [0.315, 5.547, 24.677], [9.668, 7.298, 24.256], [4.868, 1.816, 12.38], [8.758, 7.324, 20.598], [3.164, 7.294, 22.666], [7.23, 3.759, 19.06], [7.285, 9.086, 20.967], [8.413, 3.797, 22.674], [7.003, 5.549, 23.159], [5.562, 9.051, 24.678], [3.478, 0.309, 20.514], [9.91, 7.565, 18.819], [5.442, 10.129, 11.927], [0.35, 0.559, 14.549], [4.889, 0.264, 18.934], [9.03, 3.428, 16.926], [5.52, 4.405, 15.452], [2.072, 5.275, 17.216], [2.834, 8.562, 14.921], [8.861, 0.399, 13.68], [1.047, 6.425, 15.141], [7.747, 7.753, 13.673], [1.462, 2.401, 15.177], [8.749, 9.132, 15.184], [6.446, 6.965, 15.071], [6.549, 5.775, 17.294], [8.34, 1.336, 15.667], [2.159, 7.406, 18.876], [1.767, 7.262, 12.249], [6.677, 9.016, 17.271], [8.249, 7.226, 16.975], [10.355, 3.908, 15.082], [10.078, 10.444, 16.582], [1.788, 9.53, 13.406], [0.513, 5.608, 18.852], [2.017, 2.08, 21.02], [6.752, 10.063, 13.688], [6.531, 0.135, 15.923], [3.233, 5.332, 12.431], [4.534, 9.071, 20.765], [9.469, 5.461, 17.207], [5.426, 2.838, 10.568]]}, "structure_after_r2SCAN": {"cell_angstrom": [10.5, 10.5, 30.0], "elements": "O O O Si O O Si O O Si Si Si O O Si Si O Si O Si O Si Si Si O O Si O Si O O O Si Si O O Si O O Si O O Si O O O O O O O O O O Si O Si Si O O Si O O O O O O O O Si O O O O Hf Hf O O O O O O O O Hf Hf O O Hf O O O Hf O O O O Hf Hf O O O O Hf O Hf O O O Hf O Hf Hf O O O O O Hf Hf Hf O O O Hf Hf O O Hf O Hf O O O Hf O Hf O O O O Hf O Hf O Gd O O Gd O O O Gd O Gd Gd O O O O O O O Gd O Gd Gd Gd O O Gd Gd O O Gd", "tags": "011011110011110001000010000011011101011110111101000011001110011110001010212112212221211212111111112222111222212212111221122122111222221121122211111111111111111111111111111111", "positions_angstrom": [[9.99, 1.163, 5.518], [6.978, 1.055, 11.08], [4.238, 7.026, 10.694], [6.334, 0.602, 7.307], [10.266, 8.459, 9.502], [6.859, 6.284, 10.012], [5.121, 2.668, 16.1], [10.082, 9.482, 12.176], [8.33, 4.993, 8.01], [7.31, 4.896, 9.274], [0.256, 1.657, 9.382], [3.63, 7.669, 9.353], [8.054, 9.284, 10.616], [0.651, 2.947, 10.247], [10.016, 8.405, 7.898], [2.273, 7.023, 7.128], [2.165, 5.665, 6.23], [5.738, 6.481, 11.201], [5.89, 4.426, 8.594], [10.462, 2.546, 6.307], [2.137, 4.033, 8.299], [7.879, 7.685, 6.084], [3.131, 3.836, 17.701], [8.198, 4.75, 6.393], [9.816, 9.944, 7.397], [5.176, 10.099, 6.755], [4.969, 8.501, 6.977], [7.59, 0.715, 6.289], [3.971, 1.864, 13.674], [6.199, 7.714, 12.126], [8.616, 7.689, 7.522], [5.313, 5.095, 11.928], [0.343, 6.176, 11.566], [9.517, 8.613, 10.929], [2.608, 6.528, 8.653], [7.486, 3.708, 10.319], [9.007, 10.452, 6.072], [0.225, 4.986, 12.68], [2.898, 4.242, 10.85], [7.891, 0.31, 9.993], [5.111, 1.6, 14.877], [3.49, 7.952, 6.533], [5.719, 5.666, 15.947], [9.422, 7.072, 11.535], [9.352, 0.971, 9.858], [9.377, 6.269, 14.539], [8.546, 9.016, 5.321], [6.06, 1.918, 17.167], [6.987, 0.029, 8.672], [0.841, 7.789, 7.177], [8.214, 6.169, 5.55], [1.482, 3.083, 5.946], [2.77, 9.024, 9.364], [10.496, 5.162, 14.323], [6.249, 7.796, 6.239], [5.566, 3.624, 7.195], [1.628, 4.206, 9.853], [2.855, 0.765, 14.017], [1.479, 0.626, 9.647], [2.477, 4.132, 6.714], [10.492, 2.224, 7.889], [3.209, 3.303, 13.767], [3.158, 9.966, 11.639], [4.229, 0.904, 9.813], [4.252, 6.292, 16.072], [5.664, 2.043, 7.508], [4.088, 3.887, 6.567], [4.992, 8.235, 8.566], [2.931, 10.495, 10.097], [6.736, 4.058, 6.146], [0.588, 5.478, 10.11], [9.41, 3.754, 5.963], [3.24, -0.058, 22.62], [8.78, -0.099, 20.535], [1.827, 5.198, 23.105], [10.015, 3.21, 18.939], [10.128, -0.155, 18.812], [8.448, 1.7, 24.585], [8.45, 8.696, 24.586], [2.108, 5.159, 20.909], [0.712, -0.051, 22.82], [5.963, 3.45, 22.82], [0.39, 8.7, 24.632], [6.125, 5.308, 19.316], [9.744, -0.052, 24.212], [2.214, 3.16, 18.877], [2.108, 8.686, 20.964], [1.828, 8.698, 23.105], [4.512, 4.055, 18.507], [8.449, 5.2, 24.587], [0.527, 1.736, 17.056], [8.712, 3.447, 20.552], [7.339, 1.686, 20.984], [4.608, 1.886, 20.482], [7.313, 5.14, 20.992], [1.099, 8.406, 16.93], [2.357, 6.969, 16.114], [6.197, 1.587, 19.271], [8.491, 6.943, 22.628], [3.198, 8.696, 24.578], [8.492, -0.056, 22.629], [0.389, 1.7, 24.633], [0.945, 8.672, 19.265], [2.135, -0.064, 19.022], [3.496, 6.957, 20.505], [5.964, -0.049, 22.82], [3.238, 3.446, 22.622], [0.71, 3.448, 22.817], [4.491, 6.948, 24.207], [9.765, 5.219, 20.621], [7.08, 8.7, 23.113], [1.826, 1.7, 23.105], [7.492, 0.073, 18.956], [5.637, 1.699, 24.633], [4.656, 5.148, 20.776], [7.461, 6.924, 19.134], [9.961, 8.738, 20.798], [4.491, -0.052, 24.205], [9.744, 3.448, 24.211], [0.79, 1.571, 19.264], [9.878, 1.6, 20.747], [0.713, 6.948, 22.819], [5.964, 6.95, 22.822], [3.41, 3.562, 20.608], [4.491, 3.448, 24.206], [5.638, 5.198, 24.634], [3.506, 2.73, 16.536], [6.089, 8.683, 19.248], [4.953, 6.968, 19.05], [7.078, 1.7, 23.112], [3.196, 1.697, 24.576], [3.198, 5.2, 24.577], [0.391, 5.198, 24.632], [9.743, 6.948, 24.211], [4.853, 1.675, 12.37], [8.827, 7.01, 20.578], [3.24, 6.944, 22.62], [7.316, 3.41, 19.011], [7.366, 8.756, 20.931], [8.488, 3.447, 22.629], [7.079, 5.199, 23.114], [5.638, 8.701, 24.633], [3.525, -0.024, 20.476], [9.969, 7.272, 18.802], [5.519, 10.0, 11.885], [0.35, 0.362, 14.469], [4.966, -0.07, 18.957], [8.967, 3.153, 16.983], [5.58, 4.076, 15.473], [2.203, 4.993, 17.13], [2.761, 8.042, 14.564], [8.82, 0.517, 13.629], [1.463, 5.691, 14.783], [7.884, 7.652, 13.668], [1.453, 2.26, 15.132], [8.647, 8.999, 15.346], [6.661, 6.535, 14.978], [6.637, 5.473, 17.272], [8.411, 1.175, 15.67], [2.205, 7.072, 18.942], [1.591, 7.08, 12.024], [6.606, 8.61, 17.282], [8.389, 6.959, 16.974], [10.202, 3.634, 14.847], [10.227, 10.134, 16.516], [1.75, 9.377, 13.246], [0.617, 5.295, 18.857], [2.081, 1.72, 20.958], [6.845, 9.948, 13.666], [6.659, -0.194, 15.996], [3.116, 5.363, 12.753], [4.582, 8.733, 20.737], [9.61, 5.163, 17.154], [5.403, 2.891, 10.656]]}, "run_times": ["melt and quench of 2 cells with the learned potential PET-MAD, 64 runs (174 atoms): 2,160 to 6,438 s each on 4 vCPUs (AMD EPYC, Intel Xeon).", "r²SCAN relaxation in VASP, 128 runs (174 atoms): 1,332 to 7,507 s each on 16 vCPUs (AMD EPYC, Intel Xeon).", "HSE06 single point in VASP, 4 runs (174 atoms): 1,498 to 1,744 s each on 16 vCPUs (AMD EPYC)."]}